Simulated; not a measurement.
{"formula": "BaMgAg3", "space_group": "P6_3/mmc", "property": "Bader charges", "method": {"name": "r²SCAN, with Bader's analysis of the density", "program": "our DFT code", "known_error": "In our tests on over 100 crystals, our DFT code's and VASP's mean charges of an element differed by 0.01 e in the median, and by about 0.3 e at most, in perchlorates, where our DFT code's match a calculation with all the electrons."}, "notes": ["A Bader charge is not an oxidation state: in a salt it's usually smaller, and in an alloy it also counts how the atoms share the space.", "Our own script averages the atoms' charges, and gives any maximum of the density on a bond between two like atoms of a non-metal or metalloid to those atoms.", "Electrons between the atoms, as in an electride, count as an atom's unless the density has a maximum there."], "values": {"mean_charges_e": {"Ba": 1.3, "Mg": 1.44, "Ag": -0.91}, "mean_basin_volumes_Å3": {"Ba": 27.4, "Mg": 7.8, "Ag": 31.2}}, "structure": {"cell": {"a": 6.923, "c": 6.21}, "sites": [["Ba", "2c", "1/3", "2/3", 0.25], ["Mg", "2a", 0, 0, 0], ["Ag", "6h", 0.8022, 0.6044, 0.25]], "relaxed_in": "r²SCAN", "starting_structure": "a calculated one from the Alexandria database"}, "ground_state": {"method": "r²SCAN", "program": "our DFT code", "energy_above_hull_meV_per_atom": 103, "magnetic_order": "none"}, "run_times": {"this_property": ["Our DFT code, r²SCAN single point with Bader charges (10 atoms, 392 k-points): 34 s on 4 vCPUs (Intel Xeon)."]}}